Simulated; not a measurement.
{"formula": "Sn2SeI2", "space_group": "R-3m", "property": "refractive index and optical absorption", "method": {"name": "r²SCAN+rVV10 by independent particles, moved to HSE06's gap, without excitons, local fields, phonons or spin–orbit coupling", "program": "dft", "known_error": "In our tests on 54 crystals with direct gaps over 1.2 eV, it missed the refractive index measured below the gap by 3% on average, while Abbe numbers were about a quarter too high, and absorption near the edge was often only half the measured."}, "notes": ["Local fields would lower the index and the absorption most for light polarised perpendicular to its layers. In our tests on four layered semiconductors, that index less the one within the layers was 0.2 to 0.6 too high, so a large birefringence may be half the real one, and a small one many times too small or of the wrong sign. If p, d or f levels of I form a band edge, spin–orbit coupling mixes them, which can brighten a weak or forbidden transition, though not one that parity forbids, and can shrink the spread between polarisations.", "The onsets share the error of HSE06's gap. In our tests on 150 semiconductors to which it gave 1 to 4 eV, HSE06 missed the measured gap by 0.3 eV on average, and was up to about 1 eV too narrow in ionic ones.", "The remaining notes are on the crystal's structure and ground state.", "With spin–orbit coupling a gap in r²SCAN+rVV10 is usually too narrow, so it needn't be nearer the real one than the gap without."], "caution": "Some of these results are doubtful; see the notes after them.", "structure": {"cell": {"a": 4.359, "c": 31.584}, "sites": [["Sn", "6c", 0, 0, 0.3862], ["Se", "3a", 0, 0, 0], ["I", "6c", 0, 0, 0.2193]], "relaxed_in": "r²SCAN+rVV10", "starting_structure": "a calculated one, made by putting other elements into a structure from the Materials Project or the Crystallography Open Database and relaxing it with the learned potential PET-OMat"}, "values": {"refractive_index_at_long_wavelengths": 3.35, "electronic_permittivity": 11.2, "refractive_index_at_589_nm": 4.43, "refractive_index_at_589_nm_by_polarisation": {"across c": 4.62, "along c": 4.04}, "birefringence_at_long_wavelengths": 0.159, "birefringence_at_589_nm": 0.583, "abbe_number": null, "onset_of_direct_absorption_at_1_per_μm_eV": 1.65, "onset_above_band_gap_eV": 0.57, "onset_of_direct_absorption_at_10_per_μm_eV": 2.04, "direct_absorption_at_589_nm_per_μm": 13, "efficiency_of_an_ideal_solar_cell_0.5_μm_thick_by_direct_absorption_percent": 21.6}, "ground_state": {"method": "r²SCAN+rVV10", "program": "dft", "energy_above_hull_meV_per_atom": 29, "magnetic_order": "none"}, "notes_on_the_results": {"notes": ["Every transition is moved up by 0.25 eV, which makes the least direct gap 1.07 eV, as in HSE06. That is also its band gap.", "The transition across r²SCAN+rVV10's least direct gap, at Γ, is weak: its Kane energy 2|p|²/m is 0.61 eV, as a mean over polarisations (0.00 across c and 1.8 along c). The first transition at that point whose mean Kane energy is 1 eV or more lies 0.81 eV higher.", "Direct absorption that is under 1 per μm, but can still matter in a thick piece, begins at the least direct gap of 1.07 eV.", "Some polarisation reaches 1 per μm at 1.29 eV, and at 1.76 eV all of them do, a spread of 0.47 eV. By axis, it is first reached at 1.76 eV across c and 1.29 eV along c.", "Up to 8 eV, the mean ε₂, smoothed by 0.1 eV, has a peak of 24 at 3.1 eV.", "Light of 589 nm lies above the direct gap, so the index there is the real part of a complex one, which we haven't tested and which can change fast with the wavelength. The mean index rises by 0.0062 from 656 to 486 nm, for an Abbe number of 552.1, which doesn't count, since the crystal absorbs at or near those wavelengths.", "Sunlight (AM1.5G) offers 44.8 mA/cm² above the band gap of 1.07 eV, of which a film 500 nm thick on a mirror, with no reflection at its front, absorbs 30.4. With only the radiative loss of a perfect absorber with that gap, a film's efficiency would be 21.6%.", "Spin–orbit coupling, which is left out, narrows the least direct gap by 0.13 eV, and may move the onsets by as much.", "The remaining notes are on the crystal's structure and ground state.", "At its size, the gap in r²SCAN+rVV10 is typically 20 to 40% too narrow, by our tests, and can be under half the real one."]}, "run_times": {"this_property": ["HSE06 single point with band energies (5 atoms, 100 k-points, bands at 4 k-points): 28 s on 16 vCPUs (Intel Xeon).", "r²SCAN+rVV10 single point with independent-particle optics (5 atoms, 242 k-points, 121-point k-mesh for the optics, 70 bands, k·p interpolation between the k-points): 33 s on 4 vCPUs (Intel Xeon).", "r²SCAN+rVV10 single point with independent-particle optics (5 atoms, 242 k-points, 1 k-point for the optics, 10 empty bands): 25 s on 4 vCPUs (Intel Xeon).", "Together these used 11 vCPU-minutes."]}}